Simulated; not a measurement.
{"material": "amorphous SiO₂/largely crystalline HfO₂ with an oxide layer of 75% Ti and 25% V", "family": "dipole layers between amorphous silica and largely crystalline hafnia", "design": {"dopant": "V", "codopant": "Ti", "share": 75}, "added_cations_1e14_per_cm2": {"Ti": 5.44, "V": 1.81}, "method": "Learned potentials made this structure. NEP89 quenched the two films, and PET-MAD relaxed them, and then, with every mass set to 25 u, melted the middle of the stack at 5000 K, held it at 3200 K for 4.5 ps, cooled it to 1400 K in 9 ps and then to 100 K, and relaxed it. r²SCAN at 500 eV (PAW, Γ point, dipole correction) then relaxed it for up to 12 steps, towards 0.12 eV/Å. Atoms tagged 0 stayed where the potentials put them, and those tagged 2 moved as one body. The undoped stacks' and crystalline oxides' values were calculated beforehand in the DFT code, with the same PAW files. A threshold shift is the vacuum step of a blank, which is the same stack with a layer of HfO₂, less this stack's.", "check_against_measurements": "This method missed its check: for six elements, differences between mean shifts were 0.32 V off, where 0.25 was allowed and predicting no change gives 0.44. That supports a large change's direction, and not its size. The other quantities are unchecked. Measured with Ti alone, in other stacks: about +0.25 V for 1 nm of its oxide (Maeng et al., Applied Physics Letters 96, 082905, 2010). No measured shift was compared for V.", "limits": "There is no silicon channel, gate metal or fixed charge, and the layer was put at the interface by hand. The potentials have no explicit long-range electrostatics. PET-MAD's energies favour large dipoles more than r²SCAN's do, so it probably exaggerates differences between layers. The slab's free faces can set its gap. The melt's height is fixed by an assumed volume for each oxide, which the added thickness mostly repeats.", "note": "This is one small glass. Its step scatters from glass to glass by 0.6 to 1.2 V, depending on the layer, so only the mean of many is a prediction. A state's shares are as the DFT code divides it among the atoms, and another division would give other shares.", "zero_of_the_shifts": "The blank only adds HfO₂ to HfO₂, which should shift nothing, yet its vacuum step lies 0.26 ± 0.05 V from that of the stack with no layer, for an unknown cause. So the zero of these shifts is unsure by about that much, and those from the blank were mostly more negative than the measured ones. This layer's mean shift is negative from the blank and positive from the stack with no layer, so the calculation doesn't show which way it moves a threshold.", "threshold_shift_of_all_cells_V": {"mean": -0.18, "standard_error": 0.066, "cells": 126, "mean_from_the_stack_with_no_layer": 0.095}, "r2SCAN": {"vacuum_step_hafnia_less_silica_eV": -1.69, "slab_gap_eV": 2.841, "highest_filled_state_shares": {"O": 0.96, "Si": 0.02, "Hf": 0.01, "V": 0.0, "Ti": 0.01}, "lowest_empty_state_shares": {"O": 0.21, "Si": 0.01, "Hf": 0.04, "V": 0.01, "Ti": 0.74}, "threshold_shift_V": -0.087, "largest_force_left_eV_per_angstrom": 0.109, "dopants": {"Ti": {"effective_coordination_number": 4.38, "oxygen_bond_angstrom": 1.886, "share_of_its_oxygens_on_Si": 0.46, "share_of_its_oxygens_on_Hf": 0.5}, "V": {"effective_coordination_number": 3.49, "oxygen_bond_angstrom": 1.701, "share_of_its_oxygens_on_Si": 0.38, "share_of_its_oxygens_on_Hf": 0.5}}, "Si_O_Si_bridges": 37, "oxygens_on_one_Si": 22, "O_O_bonds": 0}, "structure_from_the_learned_potentials": {"cell_angstrom": [10.5, 10.5, 30.0], "elements": "O O Si O Si Si Si O O O O Si O O O O O O O Si O Si O Si O Si Si O O Si O Si O O O O O Si O O Si O Si Si O O Si O O O O Si Si O O O Si O Si O O O O O O O O Si O Si Si O O O O O Hf O O Hf Hf Hf O O Hf O O O O O Hf O O Hf Hf Hf Hf O O O O O Hf O Hf O O O Hf O O O O O O O Hf Hf Hf Hf Hf O Hf Hf O O O O O O Hf O O Hf O O O Hf O O Hf O O O O O V O Ti O Ti Ti O O O O O O V O O O O O O Ti Ti Ti O", "tags": "1010111001001001011010101001001001000011101110100000010011100111011000101121211111112112222112121211112112212112222211111121211111112111122111111111111111111111111111111", "positions_angstrom": [[3.622, 1.538, 10.254], [4.858, 1.587, 7.816], [5.131, 7.096, 9.619], [4.294, 5.002, 6.894], [0.382, 5.982, 10.929], [3.795, 2.454, 11.607], [3.816, 5.365, 17.576], [9.667, 4.363, 6.299], [8.791, 8.791, 8.442], [6.967, 3.036, 11.581], [9.619, 6.216, 7.962], [8.195, 3.984, 6.92], [4.573, 6.467, 10.973], [8.882, 0.385, 5.347], [7.023, 5.058, 6.563], [1.979, 5.832, 10.932], [2.601, 3.229, 6.083], [4.963, 1.67, 12.419], [0.787, 5.962, 14.84], [2.325, 1.642, 6.184], [2.279, 5.728, 18.053], [7.65, 1.052, 6.193], [1.65, 7.74, 16.375], [9.894, 7.629, 8.698], [2.478, 2.428, 12.529], [5.708, 5.776, 7.151], [1.197, 8.036, 6.423], [9.32, 10.46, 12.56], [0.794, 8.129, 8.02], [0.125, 5.529, 6.868], [5.876, 8.499, 9.974], [8.999, 10.402, 8.448], [2.305, 1.253, 7.787], [9.193, 7.678, 14.147], [0.942, 1.291, 5.441], [7.701, 0.554, 7.745], [5.988, 5.991, 8.739], [3.509, 1.893, 8.693], [9.419, 2.376, 11.214], [6.768, 0.346, 11.099], [3.434, 5.505, 11.604], [0.524, 9.231, 5.57], [6.396, 9.274, 11.296], [0.811, 9.004, 16.925], [0.504, 1.41, 13.996], [8.339, 3.732, 8.516], [1.658, 1.088, 12.871], [3.242, 3.494, 8.703], [4.696, 9.592, 7.259], [5.389, 7.23, 6.49], [7.774, 2.646, 6.14], [4.857, 0.524, 6.558], [4.173, 8.086, 7.167], [7.685, 8.41, 11.74], [3.883, 7.493, 8.661], [3.593, 0.827, 5.575], [0.167, 7.047, 13.787], [1.964, 3.395, 15.014], [6.582, 1.559, 12.198], [1.544, 5.079, 7.528], [6.196, 0.616, 5.66], [10.219, 6.203, 12.44], [4.023, 4.018, 11.303], [10.254, 7.323, 10.243], [0.556, 6.672, 5.802], [9.348, 0.218, 9.942], [2.734, 10.5, 13.411], [10.387, 0.167, 5.927], [2.803, 8.039, 6.306], [2.924, 4.26, 7.298], [9.865, 0.819, 11.315], [10.269, 0.291, 7.538], [4.98, 2.672, 21.382], [8.436, 0.933, 21.863], [6.064, 4.45, 22.829], [10.119, 2.439, 19.567], [1.789, 6.196, 23.806], [5.035, 6.202, 21.364], [10.118, 8.184, 17.754], [1.627, 2.875, 20.131], [8.372, 3.851, 16.086], [6.968, 6.107, 18.056], [2.248, 2.72, 18.279], [8.478, 7.93, 21.817], [9.474, 0.948, 23.584], [9.236, 2.043, 15.612], [10.077, 10.051, 19.774], [6.062, 0.95, 22.836], [8.26, 2.698, 23.93], [3.118, 7.948, 23.767], [6.952, 6.202, 22.211], [4.024, 8.499, 14.746], [4.323, 3.834, 17.317], [1.789, 9.694, 23.809], [4.03, 7.923, 21.888], [6.952, 2.699, 22.211], [8.99, 0.429, 14.431], [8.258, 6.192, 23.926], [7.707, 6.296, 19.99], [8.932, 6.341, 16.38], [7.548, 9.663, 20.232], [5.014, 6.137, 18.364], [9.476, 4.448, 23.571], [0.362, 7.744, 20.406], [0.39, 5.941, 16.936], [3.114, 0.946, 23.757], [0.037, 2.69, 22.867], [5.12, 0.335, 14.886], [6.952, 9.7, 22.214], [8.451, 4.555, 21.829], [2.549, 6.222, 21.964], [8.258, 9.694, 23.936], [0.036, 6.195, 22.87], [0.036, 9.694, 22.879], [6.062, 7.95, 22.838], [0.749, 4.443, 24.643], [4.071, 4.463, 21.923], [4.066, 0.94, 21.957], [6.317, 0.759, 16.622], [9.127, 4.268, 19.893], [2.777, 6.931, 14.663], [10.292, 5.734, 18.84], [9.474, 7.948, 23.579], [8.924, 8.215, 19.779], [3.116, 4.45, 23.755], [2.898, 7.896, 20.063], [2.564, 0.83, 19.923], [2.484, 9.714, 21.93], [7.344, 1.287, 13.591], [4.547, 0.76, 17.554], [1.625, 6.093, 20.05], [4.96, 9.703, 21.373], [0.749, 0.948, 24.653], [8.592, 1.003, 19.741], [7.605, 2.757, 20.286], [10.252, 9.596, 15.814], [3.012, 4.447, 20.176], [1.788, 2.695, 23.804], [0.748, 7.942, 24.651], [7.631, 8.037, 17.845], [1.542, 9.422, 20.113], [6.551, 2.665, 16.112], [6.595, 5.233, 16.182], [2.537, 2.572, 21.949], [3.331, 5.837, 13.156], [8.195, 4.237, 14.119], [4.312, 9.872, 13.826], [8.059, 4.357, 18.106], [5.285, 4.102, 15.731], [1.409, 7.996, 13.523], [8.718, 8.26, 16.299], [2.804, 1.072, 17.952], [3.862, 5.778, 15.967], [5.372, 3.982, 13.915], [7.66, 0.831, 18.021], [1.584, 1.24, 16.422], [10.231, 4.673, 10.283], [0.976, 0.656, 11.473], [0.799, 2.485, 15.581], [6.729, 6.359, 13.351], [5.251, 9.272, 12.466], [7.933, 5.323, 11.416], [0.536, 4.485, 20.779], [1.739, 9.805, 17.999], [7.677, 9.764, 15.639], [8.166, 6.899, 12.548], [8.631, 3.819, 10.376], [6.866, 4.485, 12.979], [10.443, 3.987, 16.525]]}, "structure_after_r2SCAN": {"cell_angstrom": [10.5, 10.5, 30.0], "elements": "O O Si O Si Si Si O O O O Si O O O O O O O Si O Si O Si O Si Si O O Si O Si O O O O O Si O O Si O Si Si O O Si O O O O Si Si O O O Si O Si O O O O O O O O Si O Si Si O O O O O Hf O O Hf Hf Hf O O Hf O O O O O Hf O O Hf Hf Hf Hf O O O O O Hf O Hf O O O Hf O O O O O O O Hf Hf Hf Hf Hf O Hf Hf O O O O O O Hf O O Hf O O O Hf O O Hf O O O O O V O Ti O Ti Ti O O O O O O V O O O O O O Ti Ti Ti O", "tags": "1010111001001001011010101001001001000011101110100000010011100111011000101121211111112112222112121211112112212112222211111121211111112111122111111111111111111111111111111", "positions_angstrom": [[3.608, 1.518, 10.254], [4.858, 1.587, 7.816], [5.11, 7.063, 9.626], [4.294, 5.002, 6.894], [0.367, 5.954, 10.939], [3.773, 2.384, 11.637], [3.761, 5.193, 17.611], [9.667, 4.363, 6.299], [8.791, 8.791, 8.442], [6.972, 2.943, 11.654], [9.619, 6.216, 7.962], [8.195, 3.984, 6.92], [4.549, 6.4, 10.964], [8.882, 0.385, 5.347], [7.023, 5.058, 6.563], [1.963, 5.794, 10.962], [2.601, 3.229, 6.083], [4.938, 1.594, 12.445], [0.74, 5.815, 14.892], [2.325, 1.642, 6.184], [2.229, 5.526, 18.118], [7.65, 1.052, 6.193], [1.628, 7.563, 16.457], [9.894, 7.629, 8.698], [2.465, 2.328, 12.578], [5.708, 5.776, 7.151], [1.197, 8.036, 6.423], [9.291, 10.402, 12.575], [0.794, 8.129, 8.02], [0.125, 5.529, 6.868], [5.867, 8.448, 10.013], [8.999, 10.402, 8.448], [2.305, 1.253, 7.787], [9.161, 7.541, 14.202], [0.942, 1.291, 5.441], [7.701, 0.554, 7.745], [5.988, 5.991, 8.739], [3.509, 1.893, 8.693], [9.433, 2.341, 11.253], [6.763, 0.267, 11.154], [3.418, 5.449, 11.621], [0.524, 9.231, 5.57], [6.379, 9.203, 11.345], [0.764, 8.808, 17.007], [0.492, 1.273, 14.059], [8.339, 3.732, 8.516], [1.638, 0.991, 12.912], [3.242, 3.494, 8.703], [4.696, 9.592, 7.259], [5.389, 7.23, 6.49], [7.774, 2.646, 6.14], [4.857, 0.524, 6.558], [4.173, 8.086, 7.167], [7.657, 8.331, 11.81], [3.883, 7.493, 8.661], [3.593, 0.827, 5.575], [0.139, 6.921, 13.848], [1.963, 3.202, 15.122], [6.559, 1.47, 12.258], [1.544, 5.079, 7.528], [6.196, 0.616, 5.66], [10.211, 6.141, 12.456], [3.985, 3.952, 11.344], [10.254, 7.297, 10.246], [0.556, 6.672, 5.802], [9.333, 0.207, 9.949], [2.708, 10.379, 13.431], [10.387, 0.167, 5.927], [2.803, 8.039, 6.306], [2.924, 4.26, 7.298], [9.849, 0.772, 11.339], [10.269, 0.291, 7.538], [4.891, 2.418, 21.479], [8.345, 0.684, 21.961], [5.97, 4.195, 22.926], [10.038, 2.197, 19.669], [1.696, 5.941, 23.902], [4.948, 5.947, 21.459], [10.087, 7.962, 17.83], [1.544, 2.633, 20.232], [8.336, 3.651, 16.152], [6.922, 5.899, 18.13], [2.162, 2.495, 18.377], [8.385, 7.674, 21.913], [9.381, 0.692, 23.68], [9.202, 1.846, 15.684], [9.999, 9.806, 19.874], [5.969, 0.694, 22.933], [8.167, 2.442, 24.027], [3.025, 7.693, 23.864], [6.858, 5.947, 22.307], [3.995, 8.367, 14.796], [4.243, 3.657, 17.344], [1.696, 9.438, 23.906], [3.94, 7.668, 21.99], [6.859, 2.444, 22.308], [8.949, 0.27, 14.467], [8.165, 5.937, 24.023], [7.632, 6.044, 20.076], [8.884, 6.165, 16.438], [7.469, 9.418, 20.335], [4.967, 5.948, 18.407], [9.382, 4.193, 23.668], [0.29, 7.505, 20.514], [0.338, 5.76, 17.009], [3.021, 0.691, 23.854], [-0.056, 2.435, 22.964], [5.079, 0.22, 14.924], [6.859, 9.445, 22.311], [8.362, 4.306, 21.924], [2.461, 5.972, 22.061], [8.164, 9.439, 24.033], [-0.057, 5.94, 22.967], [-0.057, 9.438, 22.976], [5.968, 7.694, 22.934], [0.656, 4.188, 24.74], [3.977, 4.208, 22.022], [3.973, 0.685, 22.056], [6.258, 0.575, 16.698], [9.047, 4.034, 19.982], [2.752, 6.798, 14.716], [10.237, 5.509, 18.911], [9.381, 7.693, 23.676], [8.856, 7.98, 19.887], [3.023, 4.194, 23.852], [2.816, 7.652, 20.154], [2.506, 0.6, 20.025], [2.396, 9.468, 22.028], [7.304, 1.15, 13.657], [4.484, 0.579, 17.62], [1.551, 5.856, 20.13], [4.873, 9.447, 21.475], [0.655, 0.693, 24.749], [8.515, 0.764, 19.838], [7.523, 2.513, 20.381], [10.194, 9.413, 15.915], [2.92, 4.203, 20.27], [1.695, 2.44, 23.9], [0.654, 7.687, 24.748], [7.605, 7.825, 17.947], [1.471, 9.183, 20.206], [6.509, 2.473, 16.179], [6.554, 5.037, 16.253], [2.452, 2.328, 22.052], [3.33, 5.772, 13.179], [8.21, 4.071, 14.183], [4.274, 9.746, 13.872], [8.018, 4.146, 18.169], [5.25, 3.913, 15.782], [1.375, 7.889, 13.628], [8.665, 8.09, 16.384], [2.736, 0.858, 18.039], [3.816, 5.629, 16.016], [5.374, 3.858, 13.963], [7.581, 0.61, 18.114], [1.557, 1.021, 16.483], [10.222, 4.643, 10.287], [0.955, 0.579, 11.511], [0.78, 2.299, 15.667], [6.74, 6.237, 13.429], [5.226, 9.185, 12.511], [7.933, 5.226, 11.474], [0.442, 4.25, 20.869], [1.665, 9.604, 18.106], [7.633, 9.583, 15.7], [8.145, 6.806, 12.588], [8.638, 3.767, 10.389], [6.884, 4.362, 13.052], [10.405, 3.799, 16.582]]}, "run_times": ["melt and quench of 2 cells with the learned potential PET-MAD, 64 runs (169 atoms): 1,965 to 6,290 s each on 4 vCPUs (AMD EPYC, Intel Xeon).", "r²SCAN relaxation, 128 runs (169 atoms): 113 to 1,026 s each on 16 vCPUs (AMD EPYC, Intel Xeon).", "HSE06 single point, 4 runs (169 atoms): 698 to 1,092 s each on 16 vCPUs (AMD EPYC, Intel Xeon)."]}